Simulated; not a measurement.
{"formula": "MgAlVS4", "space_group": "Imma", "property": "band gap and magnetic moments under pressure", "method": {"name": "r²SCAN, from cells of slightly less and more volume with the shape and atoms relaxed, at 0 K", "program": "dft", "known_error": "In our tests of r²SCAN on nine mostly stiff crystals without moments, the gap's dE/d ln V was on average 1.0 eV from the measured one and its dE/dP 7 meV per GPa, though a soft crystal's error per GPa can be many times that, and those tests say nothing of a magnet's slopes."}, "notes": ["The remaining notes are on the crystal's structure and ground state.", "r²SCAN can choose the wrong magnetic order, or give one to a crystal that really has none."], "caution": "Some of these results are doubtful; see the notes after them.", "values": {"gap_slope_with_pressure_meV_per_GPa": -29.8, "gap_slope_with_log_volume_eV": 2.55, "least_direct_gap_slope_with_log_volume_eV": 2.46, "log_moment_slope_with_log_volume": 0.22, "hydrostatic_bulk_modulus_GPa": 85.5}, "structure": {"cell": {"a": 7.127, "b": 7.147, "c": 10.489}, "sites": [["Mg", "4e", 0, 0.25, 0.6221], ["Al", "4a", 0, 0, 0], ["V", "4c", 0.25, 0.25, 0.25], ["S", "8h", 0, 0.0161, 0.2329], ["S", "8i", 0.2269, 0.25, 0.0132]], "relaxed_in": "r²SCAN", "starting_structure": "a calculated one from the Alexandria database"}, "ground_state": {"method": "r²SCAN", "program": "dft", "energy_above_hull_meV_per_atom": 38, "band_gap_eV": 0.2, "magnetic_order": "antiferromagnetic"}, "notes_on_the_results": {"notes": ["With 1% less and more volume (steps of 0.01 in ln V), and the shape and atoms relaxed, in the same magnetic order, the pressure changes by +0.87 and −0.84 GPa, which is a bulk modulus of 85.5 GPa. Each 1% of volume changes a by 0.38%, b by 0.38% and c by 0.25%.", "The r²SCAN gap changes by −26 meV when squeezed and by +25 meV when stretched, so dE/d ln V is 2.55 eV and dE/dP is −29.8 meV per GPa.", "The least direct gap changes by −25 meV when squeezed and by +24 meV when stretched, so its dE/d ln V is 2.46 eV and its dE/dP is −28.8 meV per GPa.", "The integral of the spin density's size, which is 0.34 μB per atom, changes by −0.22% when squeezed and by +0.23% when stretched, so d ln m/d ln V is 0.22.", "Its elastic constants didn't settle whether the structure is mechanically stable, and these results are for it with its symmetry kept.", "The remaining notes are on the crystal's structure and ground state.", "In rougher runs, whose k-points may differ, another magnetic order lies only 3.7 meV per V above the one that is given, and has a gap in r²SCAN that is about 0.3 eV wider.", "Calculated moments can open a gap as narrow as this crystal's in one that is really a metal, as r²SCAN's do in TaSe₂, though a real gap may also be wider."]}, "run_times": {"this_property": ["r²SCAN relaxation in a fixed cell, 6 runs (28 atoms, 72 k-points, spin-polarised): from 42 s (1 step) to 74 s (4 steps) on 16 vCPUs (Intel Xeon), summing to 5.8 min.", "r²SCAN single point with band energies, 3 runs (28 atoms, 72 k-points, bands at 70 k-points, spin-polarised): 56 to 66 s each on 16 vCPUs (Intel Xeon), summing to 3.0 min.", "Together these used 2.3 vCPU-hours."]}}